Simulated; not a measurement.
{"formula": "SnS", "space_group": "Cmcm", "property": "band gap under pressure", "method": {"name": "r²SCAN+rVV10, from cells of slightly less and more volume with the shape and atoms relaxed, at 0 K", "program": "dft", "known_error": "In our tests of r²SCAN on nine mostly stiff crystals without moments, the gap's dE/d ln V was on average 1.0 eV from the measured one and its dE/dP 7 meV per GPa, though a soft crystal's error per GPa can be many times that."}, "notes": ["Its molecules, chains or layers are only weakly bound to one another, so the modulus, and any slope per GPa, is rough.", "The slopes leave out spin–orbit coupling, which can change them."], "caution": "Some of these results are doubtful; see the notes after them.", "structure": {"cell": {"a": 3.718, "b": 11.409, "c": 5.657}, "sites": [["Sn", "4c", 0, 0.1469, 0.25], ["S", "4c", 0, 0.8034, 0.25]], "relaxed_in": "r²SCAN+rVV10", "starting_structure": "a calculated one from the Materials Project"}, "values": {"gap_slope_with_pressure_meV_per_GPa": -331, "gap_slope_with_log_volume_eV": 5.41, "least_direct_gap_slope_with_log_volume_eV": 1.46, "hydrostatic_bulk_modulus_GPa": 16.3}, "measured": ["Measured on SnS (gamma): bulk modulus 86 GPa.", "Measured on SnS (Pnma): bulk modulus 38.68 GPa (polycrystal, 97% dense, ultrasonic speeds).", "Measured on SnS (alpha): bulk modulus 36.6 GPa."], "ground_state": {"method": "r²SCAN+rVV10", "program": "dft", "energy_above_hull_meV_per_atom": 112, "band_gap_eV": 0.85, "band_gap_with_spin_orbit_eV": 0.85, "magnetic_order": "none"}, "notes_on_the_results": {"notes": ["With 2% less and more volume (steps of 0.02 in ln V), and the shape and atoms relaxed, the pressure changes by +0.36 and −0.30 GPa, which is a bulk modulus of 16.3 GPa. Each 1% of volume changes a by 0.19%, b by 0.64% and c by 0.17%.", "The r²SCAN+rVV10 gap changes by −113 meV when squeezed and by +104 meV when stretched, so dE/d ln V is 5.41 eV and dE/dP is −331.1 meV per GPa.", "The least direct gap changes by −32 meV when squeezed and by +26 meV when stretched, so its dE/d ln V is 1.46 eV and its dE/dP is −89.4 meV per GPa.", "In this method a strain lowers the structure's energy, so it is mechanically unstable, and these results are for it with its symmetry kept.", "The remaining notes are on the crystal's structure and ground state.", "The crystal lies 112 meV per atom above another structure of this formula, a measured one (COD 8104281) in space group Pnma.", "At its size, the gap in r²SCAN+rVV10 is typically 20 to 40% too narrow, by our tests, and can be under half the real one."]}, "run_times": {"this_property": ["r²SCAN+rVV10 relaxation in a fixed cell, 6 runs (4 atoms, 320 k-points): from 7 s (1 step) to 14 s (4 steps) on 4 vCPUs (AMD EPYC), summing to 64 s.", "r²SCAN+rVV10 single point with band energies, 3 runs (4 atoms, 192 k-points): from 6 s (bands at 50 k-points) to 7 s (bands at 52 k-points) on 4 vCPUs (AMD EPYC), summing to 20 s.", "Together these used 5.6 vCPU-minutes."]}}